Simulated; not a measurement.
{"formula": "AgSbTeO6", "space_group": "P-31c", "property": "dielectric response", "method": {"name": "r²SCAN perturbation theory, at 0 K", "program": "dft", "known_error": "In our tests against measurements, in r²SCAN, electronic permittivities under 5, in transition metals' compounds, were typically 10% off (4 crystals), and static ones under 20 were 4% off (85, mostly measured at room temperature)."}, "notes": ["In our tests on crystals that have gaps under 1.5 eV and no Pb or Bi, the electronic permittivity was up to 40% off.", "The indices and the reflectance, at normal incidence, hold well below the gap and above the vibrations, and the polarisability is by Clausius and Mossotti's relation. A single permittivity is a mean over directions, and the single index and the reflectance follow from the mean electronic permittivity. The principal indices are listed lowest first, and the birefringence is their spread.", "Tensors have x along a and y in the plane of a and b, and a Born tensor is that of the atom at its site's listed position, with a row for each direction of the field.", "The listed frequencies are harmonic, at Γ and transverse, with each degenerate set given once. Stability away from Γ wasn't calculated.", "The values leave out spin–orbit coupling.", "The remaining notes are on the crystal's structure and ground state.", "r²SCAN puts Cu's and Ag's filled d levels too high, so such a compound's gap is typically 0.8 to 1.5 eV too narrow, and can close."], "caution": "Some of these results are doubtful; see the notes after them.", "structure": {"cell": {"a": 5.25, "c": 10.4}, "sites": [["Ag", "2b", 0, 0, 0], ["Sb", "2c", "1/3", "2/3", 0.25], ["Te", "2d", "2/3", "1/3", 0.25], ["O", "12i", 0.0082, 0.3812, 0.6455]], "relaxed_in": "r²SCAN", "starting_structure": "a calculated one from the Alexandria database"}, "values": {"static_permittivity": 8.84, "electronic_permittivity": 4.05, "ionic_permittivity": 4.79, "refractive_index": 2.01, "principal_refractive_indices": [1.892, 2.071, 2.071], "birefringence": 0.179, "reflectance_below_the_gap": 0.113, "electronic_polarisability_Å3_per_formula_unit": 14.9, "static_permittivity_tensor": [[10.0, 0, 0], [0, 10.0, 0], [0, 0, 6.52]], "electronic_permittivity_tensor": [[4.29, 0, 0], [0, 4.29, 0], [0, 0, 3.58]], "born_charges_e": [{"site": "Ag", "mean": 1.42, "tensor": [[1.33, 0.04, 0], [-0.04, 1.33, 0], [0, 0, 1.6]]}, {"site": "Sb", "mean": 4.33, "tensor": [[5.14, 0, 0], [0, 5.14, 0], [0, 0, 2.71]]}, {"site": "Te", "mean": 4.66, "tensor": [[5.45, 0, 0], [0, 5.45, 0], [0, 0, 3.1]]}, {"site": "O", "mean": -1.74, "tensor": [[-2.24, -0.5, 0.09], [-0.56, -1.73, -0.24], [0.09, -0.27, -1.24]]}], "infrared_active_frequencies_cm-1": [67, 79, 91, 144, 202, 257, 304, 326, 502, 533, 567, 591, 614, 660], "permittivity_that_each_adds": [0.0, 0.92, 0.71, 0.0, 0.02, 0.01, 1.2, 0.24, 0.13, 1.13, 0.15, 0.16, 0.1, 0.01], "other_optical_frequencies_cm-1": [32, 75, 102, 137, 213, 264, 290, 297, 310, 330, 501, 535, 559, 599, 633, 637, 656, 664, 667, 672], "highest_polar_longitudinal_frequency_cm-1": 678}, "ground_state": {"method": "r²SCAN", "program": "dft", "energy_above_hull_meV_per_atom": 0, "magnetic_order": "none"}, "notes_on_the_results": {"notes": ["The least direct gap is only 0.70 eV in r²SCAN, whose gaps are usually too narrow, so the electronic permittivity and the figures that grow with it may be too large. In our tests r²SCAN's ε∞ was 7% above measurement in GaAs, but 29% in Cu₂O, whose band edge has d states.", "Of the 4.79 that the ions add to the mean permittivity, 1.20 comes from the vibration at 304 cm⁻¹ (kinetic energy 66% O and 32% Sb), 1.13 from that at 533 cm⁻¹ (88% O) and 0.92 from that at 79 cm⁻¹ (76% Ag). The polar vibrations' mean frequency, weighted by what each adds and taken over inverse squares, is 137 cm⁻¹.", "The lowest optical vibration's kinetic energy is 37% Te, 35% Sb and 28% O, and the highest one's 77% O and 15% Te.", "The structure's symmetry forbids piezoelectricity."]}, "run_times": {"this_property": ["r²SCAN DFPT Γ-point phonons, permittivity and Born charges with their ground state (18 atoms, 196 k-points, further k-points of its own for the field's response): 8 s on one H100 GPU."]}}